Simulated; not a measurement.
{"formula": "SrAuO2", "space_group": "Pmma", "property": "electric field gradients and quadrupole couplings", "method": {"name": "r²SCAN", "program": "dft", "known_error": "These runs use's own PAW data, which differ from the ground state's."}, "notes": ["The gradients are for atoms at rest. Vzz is the tensor's principal value of largest size. A coupling is the size of eQVzz/h, for the isotope's tabulated quadrupole moment Q (Stone, IAEA, INDC(NDS)-0833, 2021). A site's number counts its element's sites in the structure's order.", "Spin–orbit coupling is left out, which can move the gradients at and beside Au. In our tests it moved some heavy elements' by next to nothing, and Bi's in Bi₂Se₃ by over half."], "caution": "Some of these results are doubtful; see the notes after them.", "structure": {"cell": {"a": 7.323, "b": 4.629, "c": 3.66}, "sites": [["Sr", "2e", 0.25, 0, 0.492], ["Au", "2b", 0, 0.5, 0], ["O", "2a", 0, 0, 0], ["O", "2f", 0.25, 0.5, 0.7503]], "relaxed_in": "r²SCAN", "starting_structure": "a calculated one from the Alexandria database"}, "values": {"sites": {"Sr": {"Vzz_1e21_V_per_m2": -2.16, "asymmetry": 0.04, "isotope": "87Sr", "quadrupole_coupling_size_MHz": 15.9, "highest_NQR_line_MHz": 2.66}, "Au": {"Vzz_1e21_V_per_m2": 30.3, "asymmetry": 0.76, "Vzz_axis": "at 89° to its shortest bond (to O)", "isotope": "197Au", "quadrupole_coupling_size_MHz": 400, "highest_NQR_line_MHz": 218}, "O1": {"Vzz_1e21_V_per_m2": 17.2, "asymmetry": 0.1, "isotope": "17O", "quadrupole_coupling_size_MHz": 10.6, "highest_NQR_line_MHz": 3.18}, "O2": {"Vzz_1e21_V_per_m2": -12.7, "asymmetry": 0.97, "isotope": "17O", "quadrupole_coupling_size_MHz": 7.85, "highest_NQR_line_MHz": 2.09}}}, "ground_state": {"method": "r²SCAN", "program": "dft", "energy_above_hull_meV_per_atom": 130, "magnetic_order": "none"}, "notes_on_the_results": {"notes": ["By Löwdin's projections in the DFT code, Au's d orbitals hold 9.31 electrons, and dxy + dx²−y² − (dxz + dyz)/2 − dz² is −0.33, with z along the axis of Vzz. These counts move charge from anions to cations, so they compare only between sites with like neighbours, and to about 0.03 electron. A positive imbalance makes Vzz more positive, but uneven p orbitals, which aren't counted, often outweigh it.", "The gradient at Au is less sure than the known error says. Those of linear gold(I) were 11 to 38% too small, and those of square-planar gold(III) up to 1.9 mm/s off, most of all where the measured one is near zero.", "At Sr, O1 and O2, a coarser mesh of k-points may change the gradient by up to a quarter, or by 0.04 × 10²¹ V/m² where it is small.", "Where the asymmetry is near 1, Vzz's sign and axis say little.", "The remaining notes are on the crystal's structure and ground state.", "Another structure of this formula, one from the Materials Project in space group C2/m, lies 81 meV per atom below the crystal."]}, "run_times": {"this_property": ["r²SCAN single point with electric field gradients (8 atoms, 3,120 k-points): 98 s on 4 vCPUs (Intel Xeon).", "r²SCAN single point with electric field gradients on a coarser k-mesh as a check (8 atoms, 1,440 k-points): 46 s on 4 vCPUs (Intel Xeon).", "r²SCAN single point (8 atoms, 700 k-points): 26 s on 4 vCPUs (Intel Xeon).", "Together these used 11 vCPU-minutes."]}}